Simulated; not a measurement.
{"title": "On fluorinated α-Al₂O₃(0001), with 10.2 F per nm², Hhfac hands one hfac to one Al atom, and leaves with one of the surface's halogen atoms", "sort": "barrier of a ligand exchange", "process": "A model of a step in thermal atomic layer etching. Materials and reagents are varied systematically, so this pair needn't be a known or workable etch.", "equation": "F* + Hhfac → hfac* + HF", "notation": "A star marks what is bound to the surface. Each gas is the one written molecule, though some would condense or form dimers, as those of Al and Ga do strongly. hfac is hexafluoroacetylacetonate.", "surface": "fluorinated α-Al₂O₃(0001), with 10.2 F per nm². The reacting atom is one of the top Al atoms, chosen for its bonds to F. It starts with 2 O and 2 F as neighbours, of which 1 F is terminal. Only paths that hand the ligand to that atom were searched.", "series": [{"series": "On fluorides and fluorinated surfaces, Hhfac hands one hfac to a metal atom, and leaves with one of the surface's halogen atoms", "what_changes": "the surface", "here": "fluorinated α-Al₂O₃(0001), with 10.2 F per nm²"}, {"series": "On surfaces of Al₂O₃ that end in a halide, Hhfac hands one hfac to a metal atom, and leaves with one of the surface's halogen atoms", "what_changes": "the face or the site", "here": "fluorinated α-Al₂O₃(0001), with 10.2 F per nm²"}, {"series": "On fluorinated α-Al₂O₃(0001), with 10.2 F per nm², HL hands one L to one Al atom, and leaves with one of the surface's halogen atoms", "what_changes": "the ligand L", "here": "hfac"}], "method": {"slab": "The slab was cut from the bulk crystal, with 4 Al–O₃–Al layers, of which the lowest is held. Some of the top layer's O were each exchanged for two F, at places that were sought with the learned potential PET-MAD and ranked in r²SCAN+rVV10. Its back has the same ending, which is held too. For this record DFT relaxed all but the 42 held atoms of the slab's 154 (Al₅₆O₇₀F₂₈), in a periodic cell of 12.58 by 12.58 Å at 120° (1.37 nm²) that is 27.5 Å high.", "dft": "Plane-wave PAW DFT, with a cutoff of 570 eV (around which the plane waves fade out), the Γ point alone, Gaussian smearing of 0.02 eV and a dipole correction. Each gas is one molecule in a box, at the same cutoff. Structures were converged on r²SCAN+rVV10's own forces, to 0.03 eV/Å unless a doubt says otherwise, by our optimiser, in which a learned potential only chooses the next point. Each energy is then a single point with a search for lower electronic states, magnetic ones included. The values in HSE06-D3(BJ), rev-vdW-DF2, RPBE and ωB97M-V are such single points on r²SCAN+rVV10's structures, and not those methods' own minima or saddles. RPBE has no dispersion term, so can put a state that dispersion binds, as it does a large adsorbed molecule, far too high.", "search": "Paths were searched with the potential PET-MAD (PET-MAD-S 1.6, learned from r²SCAN without spin), with D3(BJ) added. From 30 choices of reacting atoms it relaxed 224 poses with the bonds half made, tried to climb from 32 of them to saddles, and drove the bonds from 20 other starts, and found 16 paths, repeats included. The choices were of these sorts: H goes to a terminal F of the same Al atom; H goes to a terminal F that isn't bonded to that Al atom; H goes to a bridging F of the same Al atom; H goes to a bridging F that isn't bonded to that Al atom. 6 of the lowest paths were then tried in DFT. The record gives one that runs downhill from the gas if there is one, and otherwise the lowest, preferring those without side reactions. Each saddle has a negative curvature in DFT, and was followed down on both sides. A lower path, or another reaction altogether, may exist. Any barrier between the gas and the path's start wasn't searched for in DFT. Where a path's products lie above its saddle, it was ranked mostly by their energy in the potential. The potential also searched for deeper bound states, from about 30 starts in which the ligand had already passed.", "zero_point_terms": "They are harmonic, from the vibrations of 20 atoms at and around the reacting bonds, with all the others held.", "warnings": "The optimiser's points go through the program's interface for dynamics, which can warn of a trajectory's energy whenever the search jumps to an unrelated structure. A real change of electronic state at a given structure shows against its single point, and is then listed as a doubt."}, "known_errors": ["This sort missed our check against the temperatures at which chlorosilanes begin to exchange Cl for F on fluoride powders, which tests only an order. Over 14 cases, the path's highest point over the free reagent in r²SCAN+rVV10 put 16 of 22 like pairs (73%) in the measured order, where the mark was 75% and chance gives 50%. No other reagent or sort of surface was tested. Si(CH₃)₄, which doesn't react, lay above SiCl₄ on 5 of the 5 fluorides that have both values, where the mark was 5 of 6. No single step's measured barrier was found.", "A search with twice the effort and another seed led DFT to a highest saddle or a product over 0.1 eV lower in 8 of 28 repeated cases (by up to 1.19 eV), and to another sort of outcome in 3. On bare oxides alone, it found a lower one in 4 of 7. A finer k-mesh changed 14 cases' energies by 0.003 eV on average (0.4% of their mean size), and by at most 0.01.", "Molecules and crystals passed our check of the changes between like cases, against measured or tabulated enthalpies, which include the vibrations that these energies lack. r²SCAN+rVV10's mean errors, with their shares of the enthalpies' mean size, were 0.17 eV (5%) for 19 sublimations of halides, 0.10 eV (9%) for 13 gaseous dimers and adducts, 0.31 eV (33%) for 9 gas reactions that each exchange two to four F for Cl (half of it from InF₃ alone) and 0.33 eV (35%) for 4 reactions that form gaseous acetylacetonates. In the first two groups its values mostly lie above the enthalpies. On r²SCAN+rVV10's structures the four shares were 4, 8, 50 and 52% in HSE06-D3(BJ); 11, 10, 39 and 46% in rev-vdW-DF2; 43, 42, 41 and 53% in RPBE; 4, 5, 35 and 24% in ωB97M-V.", "Energies are electronic ones, extrapolated to no smearing, with no zero-point, thermal or entropy terms and no spin–orbit coupling. They hold for this slab and coverage, and the slab's size wasn't varied for this case."], "reacting_bonds": {"site_and_mechanism": "H goes to a terminal F of the same Al atom", "bonds_to_form": ["O168–Al144", "H155–F153"], "bonds_to_break": ["H155–O168"], "bonds_free_to_break_or_stay": ["F153–Al144"]}, "outcome": "One saddle was found on the path. Off this path, a larger rise is the leaving molecule's desorption (with any later settling of the surface), after the exchange, from the most strongly bound state that a separate search found.", "values": [{"quantity": "barrier", "definition": "The energy of the saddle less that of the path's start.", "eV": {"r²SCAN+rVV10": 0.69, "HSE06-D3(BJ)": 0.77, "rev-vdW-DF2": 0.72, "RPBE": 1.01, "ωB97M-V": 0.69}, "agreement": "The slab's 4 methods with dispersion span 0.08 eV, or 12% of r²SCAN+rVV10's value.", "zero_point_term_to_add_eV": {"r²SCAN+rVV10": -0.12}}, {"quantity": "saddle's energy from the gas", "definition": "The energy of the saddle less that of the reactants apart. It's negative where the saddle lies below the gas's level.", "eV": {"r²SCAN+rVV10": -0.68, "HSE06-D3(BJ)": -0.37, "rev-vdW-DF2": -0.3, "RPBE": 1.12, "ωB97M-V": -0.59}, "agreement": "The slab's 4 methods with dispersion agree on the sign, and span 0.38 eV, or 56% of r²SCAN+rVV10's value. RPBE, without dispersion, has the opposite sign to r²SCAN+rVV10.", "zero_point_term_to_add_eV": {"r²SCAN+rVV10": -0.07}}, {"quantity": "reverse barrier", "definition": "The energy of the saddle less that of the path's end.", "eV": {"r²SCAN+rVV10": 0.3, "HSE06-D3(BJ)": 0.29, "rev-vdW-DF2": 0.24, "RPBE": 0.2, "ωB97M-V": 0.39}, "agreement": "The slab's 4 methods with dispersion span 0.15 eV, or 50% of r²SCAN+rVV10's value.", "zero_point_term_to_add_eV": {"r²SCAN+rVV10": -0.07}}, {"quantity": "largest rise", "definition": "Each method's own largest rise from one state to a later one, between the reactants and the products, among the path's states that it calculated. In r²SCAN+rVV10 it's from the path's start to the products apart.", "eV": {"r²SCAN+rVV10": 0.69, "HSE06-D3(BJ)": 0.77, "rev-vdW-DF2": 0.72, "RPBE": 1.12, "ωB97M-V": 0.69}, "agreement": "The slab's 4 methods with dispersion span 0.08 eV, or 12% of r²SCAN+rVV10's value.", "zero_point_term_to_add_eV": {"r²SCAN+rVV10": -0.12}}, {"quantity": "adsorption energy", "definition": "The energy of the path's start less that of the reactants apart. It's negative where the gas binds, before it reacts. Only places near the reacting sites were searched.", "eV": {"r²SCAN+rVV10": -1.37, "HSE06-D3(BJ)": -1.14, "rev-vdW-DF2": -1.02, "RPBE": 0.12, "ωB97M-V": -1.28}, "agreement": "The slab's 4 methods with dispersion agree on the sign, and span 0.35 eV, or 26% of r²SCAN+rVV10's value. RPBE, without dispersion, has the opposite sign to r²SCAN+rVV10.", "zero_point_term_to_add_eV": {"r²SCAN+rVV10": 0.05}}, {"quantity": "reaction energy", "definition": "The energy of the products apart less that of the reactants apart. It's negative where the step releases energy. The surface after was relaxed from this path's end, and may not be in its lowest form.", "eV": {"r²SCAN+rVV10": -0.68, "HSE06-D3(BJ)": -0.63, "rev-vdW-DF2": -0.46, "RPBE": 0.3, "ωB97M-V": -0.73}, "agreement": "The slab's 4 methods with dispersion agree on the sign, and span 0.27 eV, or 40% of r²SCAN+rVV10's value. RPBE, without dispersion, has the opposite sign to r²SCAN+rVV10.", "zero_point_term_to_add_eV": {"r²SCAN+rVV10": -0.07}}, {"quantity": "reaction energy before anything leaves", "definition": "The energy of the path's end less that of the reactants apart.", "eV": {"r²SCAN+rVV10": -0.98, "HSE06-D3(BJ)": -0.66, "rev-vdW-DF2": -0.54, "RPBE": 0.92, "ωB97M-V": -0.98}, "agreement": "The slab's 4 methods with dispersion agree on the sign, and span 0.44 eV, or 45% of r²SCAN+rVV10's value. RPBE, without dispersion, has the opposite sign to r²SCAN+rVV10.", "zero_point_term_to_add_eV": {"r²SCAN+rVV10": 0.0}}, {"quantity": "desorption energy of what leaves", "definition": "The energy of the products apart less that of the path's end. It includes the surface's relaxation afterwards, and no barrier to it was searched for.", "eV": {"r²SCAN+rVV10": 0.3, "HSE06-D3(BJ)": 0.04, "rev-vdW-DF2": 0.08, "RPBE": -0.62, "ωB97M-V": 0.25}, "agreement": "The slab's 4 methods with dispersion agree on the sign, and span 0.26 eV, or 87% of r²SCAN+rVV10's value. RPBE, without dispersion, has the opposite sign to r²SCAN+rVV10.", "zero_point_term_to_add_eV": {"r²SCAN+rVV10": -0.06}}, {"quantity": "reaction energy once the surface has settled", "definition": "The same equation's energy, with the surface after in the lowest form that a separate search found for the ligand on that atom. It was relaxed by DFT, at a cutoff of 570 eV throughout, and no path to it was calculated. This record's doubts don't cover that form.", "eV": {"r²SCAN+rVV10": -0.73, "rev-vdW-DF2": -0.49, "RPBE": 0.31, "HSE06-D3(BJ)": -0.66, "ωB97M-V": -0.77}, "agreement": "The slab's 4 methods with dispersion agree on the sign, and span 0.28 eV, or 38% of r²SCAN+rVV10's value. RPBE, without dispersion, has the opposite sign to r²SCAN+rVV10."}, {"quantity": "energy of the deepest bound state that a separate search found", "definition": "From the reactants apart. The potential proposed it, and DFT relaxed it. The way into it wasn't calculated. In it the exchange is done, and the molecule that is to leave is still adsorbed. It has the bonds Al142–F153 1.90, Al144–O156 1.87, Al144–O168 1.81 and F153–H155 1.00 Å.", "eV": {"r²SCAN+rVV10": -1.53, "HSE06-D3(BJ)": -1.28, "rev-vdW-DF2": -1.12, "RPBE": 0.15, "ωB97M-V": -1.48}, "agreement": "The slab's 4 methods with dispersion agree on the sign, and span 0.41 eV, or 27% of r²SCAN+rVV10's value. RPBE, without dispersion, has the opposite sign to r²SCAN+rVV10."}, {"quantity": "rise from that state", "definition": "The energy of the leaving gas and the surface after the step, less that state's. It is the leaving molecule's desorption (with any later settling of the surface), after the exchange, from the most strongly bound state that a separate search found. It matters only if the molecule reaches that state. The other values count from the path's own states.", "eV": {"r²SCAN+rVV10": 0.85, "HSE06-D3(BJ)": 0.66, "rev-vdW-DF2": 0.66, "RPBE": 0.15, "ωB97M-V": 0.75}, "agreement": "The slab's 4 methods with dispersion span 0.19 eV, or 22% of r²SCAN+rVV10's value."}], "rate_constants": {"about": "log₁₀ of rates in s⁻¹ over one saddle at one site, by harmonic transition-state theory. Each takes its method's energies, and r²SCAN+rVV10's quantum vibrations of the atoms that the zero-point terms cover, with those under 50 cm⁻¹ raised to that. The spread is that of the methods with dispersion. It isn't the whole error, since tunnelling, other paths, anharmonic motion and the other atoms' entropy are left out. None is given where a barrier is too low for the theory, or from a molecule that the method binds by under 3kT. They haven't been checked against measurements, and aren't rates of growth or etching.", "tables": [{"of": "From the gas over the saddle. It's for a free site and an ideal gas at 1 Torr, and holds while adsorbed molecules mostly desorb again. None is given where they would mostly fill the site.", "rates": [{"celsius": 150, "log10_per_second": {"r²SCAN+rVV10": null, "HSE06-D3(BJ)": 3.1, "rev-vdW-DF2": 2.2, "RPBE": -14.7, "ωB97M-V": null}}, {"celsius": 250, "log10_per_second": {"r²SCAN+rVV10": null, "HSE06-D3(BJ)": 2.2, "rev-vdW-DF2": 1.5, "RPBE": -12.2, "ωB97M-V": 4.3}}, {"celsius": 350, "log10_per_second": {"r²SCAN+rVV10": 4.1, "HSE06-D3(BJ)": 1.7, "rev-vdW-DF2": 1.0, "RPBE": -10.5, "ωB97M-V": 3.4}, "spread_in_decades": 3.1}]}, {"of": "From the path's start over the saddle. The molecule can desorb instead, so this doesn't rank gases by how readily they react.", "rates": [{"celsius": 150, "log10_per_second": {"r²SCAN+rVV10": 5.5, "HSE06-D3(BJ)": 4.6, "rev-vdW-DF2": 5.1, "RPBE": null, "ωB97M-V": 5.5}, "spread_in_decades": 0.9}, {"celsius": 250, "log10_per_second": {"r²SCAN+rVV10": 6.8, "HSE06-D3(BJ)": 6.1, "rev-vdW-DF2": 6.5, "RPBE": null, "ωB97M-V": 6.8}, "spread_in_decades": 0.7}, {"celsius": 350, "log10_per_second": {"r²SCAN+rVV10": 7.7, "HSE06-D3(BJ)": 7.1, "rev-vdW-DF2": 7.5, "RPBE": null, "ωB97M-V": 7.8}, "spread_in_decades": 0.7}]}, {"of": "Backwards from the path's end over the saddle. The molecule can desorb instead, so this doesn't rank gases by how readily they react.", "rates": [{"celsius": 150, "log10_per_second": {"r²SCAN+rVV10": 9.5, "HSE06-D3(BJ)": null, "rev-vdW-DF2": null, "RPBE": null, "ωB97M-V": 8.5}}, {"celsius": 250, "log10_per_second": {"r²SCAN+rVV10": 10.0, "HSE06-D3(BJ)": null, "rev-vdW-DF2": null, "RPBE": null, "ωB97M-V": 9.1}}, {"celsius": 350, "log10_per_second": {"r²SCAN+rVV10": 10.3, "HSE06-D3(BJ)": null, "rev-vdW-DF2": null, "RPBE": null, "ωB97M-V": 9.6}}]}]}, "states": {"about": "All of these are r²SCAN+rVV10's, unless a key names another method. An atom's number is its place in the cell, and a bonded neighbour is any atom within about 1.3 times the sum of the covalent radii, which at a saddle can be a mere contact. Energies count from the surface before the step, with any arriving gas far away. An imaginary wavenumber is from DFT's curvature along a direction that the optimiser's model gave, so its size is a lower limit. Stiff vibrations are the harmonic ones above 1300 cm⁻¹, of the atoms around the reacting bonds alone. A slab's gap and edges are those of the whole thin slab at its k-points, surface states and underside included, so they aren't the material's own. Where a molecule has no bound empty level, its LUMO is a state of its box. The dipole is the whole cell's, and is positive where its positive end is on top. A bond is called parted once it's over a fifth longer than at first, so its atoms can still be bonded neighbours.", "in_order": [{"state": "the surface before the step", "is": "a minimum", "lengths_Å": {"F153–Al144": 1.63}, "bonded_neighbours_Å": {"Al144": "F153 1.63, F137 1.87, O130 1.75, O125 1.75", "F153": "Al144 1.63"}, "bader_charges_e": {"Al144": 2.6, "F153": -0.86}, "gap_eV": {"r²SCAN+rVV10": 6.53, "HSE06-D3(BJ)": 7.62}, "band_edges_from_the_vacuum_eV": {"r²SCAN+rVV10": {"highest_filled": -10.26, "lowest_empty": -3.73}, "HSE06-D3(BJ)": {"highest_filled": -11.18, "lowest_empty": -3.56}}, "dipole_e_Å": -0.01}, {"state": "the arriving gas", "is": "a molecule of C₅H₂O₂F₆", "lengths_Å": {"H155–O168": 1.01}, "stiff_vibrations_per_cm": [1330, 1401, 1477, 1655, 1692, 2896, 3244], "bonded_neighbours_Å": {"H155": "O168 1.01", "O168": "H155 1.01, C163 1.31"}, "bader_charges_e": {"H155": 0.65, "O168": -1.16}, "homo_lumo_gap_eV": {"r²SCAN+rVV10": 3.76, "HSE06-D3(BJ)": 4.67}}, {"state": "the path's start", "is": "a minimum", "energy_eV": -1.37, "lengths_Å": {"O168–Al144": 3.33, "H155–F153": 1.5, "H155–O168": 1.0, "F153–Al144": 1.7}, "stiff_vibrations_per_cm": [1405, 1518, 1605, 1658, 2996, 3204], "bonded_neighbours_Å": {"Al144": "F153 1.70, F137 2.33, O130 1.76, O125 1.76, O156 1.83", "F153": "Al144 1.70", "H155": "O168 1.00", "O168": "H155 1.00, C163 1.29"}, "bader_charges_e": {"Al144": 2.61, "F153": -0.85, "H155": 0.68, "O168": -1.19, "sum over the atoms from the gas": -0.02}, "gap_eV": {"r²SCAN+rVV10": 3.49, "HSE06-D3(BJ)": 4.36}, "dipole_e_Å": 0.86, "other_bonds_since_the_reactants": "Al144–O156 formed, and F137–Al144 parted"}, {"state": "the saddle", "is": "a saddle", "energy_eV": -0.68, "lengths_Å": {"O168–Al144": 2.21, "H155–F153": 1.11, "H155–O168": 1.26, "F153–Al144": 1.86}, "angles_deg": {"H155–O168–Al144": 66, "F153–Al144–O168": 67, "O168–H155–F153": 144, "Al144–F153–H155": 83}, "imaginary_wavenumber_per_cm": 412, "stiff_vibrations_per_cm": [1352, 1462, 1590, 1664, 1783, 3230], "bonded_neighbours_Å": {"Al144": "O130 1.77, O125 1.79, O156 1.87, O168 2.21, F153 1.86, F137 2.18", "F153": "H155 1.11, Al144 1.86", "H155": "F153 1.11", "O168": "C163 1.30, Al144 2.21"}, "bader_charges_e": {"Al144": 2.61, "F153": -0.79, "H155": 0.69, "O168": -1.28}, "gap_eV": {"r²SCAN+rVV10": 3.45, "HSE06-D3(BJ)": 4.35}, "dipole_e_Å": 0.94, "other_bonds_since_the_reactants": "Al144–O156 formed"}, {"state": "the path's end", "is": "a minimum", "energy_eV": -0.98, "lengths_Å": {"O168–Al144": 1.86, "H155–F153": 0.93, "H155–O168": 2.42, "F153–Al144": 2.16}, "stiff_vibrations_per_cm": [1370, 1473, 1580, 1649, 3244, 3908], "bonded_neighbours_Å": {"Al144": "O130 1.79, O125 1.80, O168 1.86, O156 1.88, F137 2.12, F153 2.16", "F153": "H155 0.93, Al144 2.16", "H155": "F153 0.93", "O168": "C163 1.28, Al144 1.86"}, "bader_charges_e": {"Al144": 2.62, "F153": -0.76, "H155": 0.76, "O168": -1.32}, "gap_eV": {"r²SCAN+rVV10": 3.5, "HSE06-D3(BJ)": 4.38}, "dipole_e_Å": 1.04, "other_bonds_since_the_reactants": "Al144–O156 formed"}, {"state": "the surface after the step", "is": "a minimum", "lengths_Å": {"O168–Al144": 1.81}, "stiff_vibrations_per_cm": [1370, 1469, 1592, 1648, 3237], "bonded_neighbours_Å": {"Al144": "O125 1.76, O130 1.77, O168 1.81, O156 1.85, F137 2.24", "O168": "C163 1.28, Al144 1.81"}, "bader_charges_e": {"Al144": 2.6, "O168": -1.33}, "gap_eV": {"r²SCAN+rVV10": 3.57, "HSE06-D3(BJ)": 4.45}, "band_edges_from_the_vacuum_eV": {"r²SCAN+rVV10": {"highest_filled": -8.43, "lowest_empty": -4.86}, "HSE06-D3(BJ)": {"highest_filled": -8.98, "lowest_empty": -4.53}}, "dipole_e_Å": 0.86, "other_bonds_since_the_reactants": "Al144–O156 formed"}, {"state": "the leaving gas", "is": "a molecule of HF", "lengths_Å": {"H155–F153": 0.92}, "stiff_vibrations_per_cm": [4091], "bonded_neighbours_Å": {"F153": "H155 0.92", "H155": "F153 0.92"}, "bader_charges_e": {"F153": -0.72, "H155": 0.72}, "homo_lumo_gap_eV": {"r²SCAN+rVV10": 9.74, "HSE06-D3(BJ)": 10.74}}]}, "structures": {"about": "Positions in Å of the reacting groups and the atoms that hold them, with the vacuum along +z. The minima and saddles are r²SCAN+rVV10's. The slab is periodic in its plane, so two bonded atoms may be printed a cell apart.", "the path's start": "O125 6.87 0.40 14.77; O130 4.07 -0.03 14.78; F137 5.07 2.64 14.67; Al144 5.41 0.60 15.74; F153 5.46 1.82 16.93; H155 6.74 1.54 17.65; O156 5.48 -0.69 17.03; C157 5.81 -1.09 18.18; C158 4.81 -2.08 18.81; F159 3.94 -1.33 19.52; F160 4.12 -2.75 17.90; F161 5.39 -2.94 19.64; C162 6.91 -0.73 18.96; C163 7.76 0.35 18.81; C164 8.97 0.44 19.75; F165 9.49 -0.76 20.00; F166 9.91 1.24 19.27; F167 8.53 0.96 20.91; O168 7.65 1.40 18.07; H169 7.13 -1.38 19.79", "the saddle": "O125 6.83 0.40 14.76; O130 4.07 -0.02 14.74; F137 5.10 2.60 14.72; Al144 5.36 0.69 15.73; F153 4.45 1.78 16.94; H155 5.47 1.93 17.36; O156 5.23 -0.67 17.01; C157 5.79 -0.91 18.11; C158 5.09 -1.94 19.02; F159 4.41 -1.21 19.92; F160 4.23 -2.70 18.37; F161 5.97 -2.69 19.68; C162 6.92 -0.24 18.62; C163 7.31 0.97 18.11; C164 8.54 1.68 18.66; F165 9.21 0.94 19.54; F166 9.37 1.99 17.64; F167 8.17 2.82 19.26; O168 6.69 1.66 17.20; H169 7.46 -0.67 19.45", "the path's end": "O125 6.83 0.38 14.74; O130 4.08 0.01 14.73; F137 5.06 2.58 14.79; Al144 5.37 0.71 15.75; F153 3.86 1.70 16.93; H155 4.17 2.30 17.57; O156 5.07 -0.69 16.97; C157 5.68 -0.93 18.05; C158 5.01 -1.96 18.98; F159 4.28 -1.23 19.86; F160 4.20 -2.78 18.35; F161 5.91 -2.65 19.68; C162 6.80 -0.22 18.51; C163 7.08 1.00 17.94; C164 8.24 1.83 18.48; F165 8.93 1.22 19.43; F166 9.10 2.08 17.45; F167 7.80 3.00 18.94; O168 6.42 1.59 17.02; H169 7.37 -0.58 19.35", "the deeper bound state": "O125 6.88 0.39 14.77; O130 4.09 0.00 14.75; F137 5.06 2.60 14.72; Al142 1.83 -2.50 15.74; Al144 5.41 0.66 15.70; F153 1.96 -3.94 16.98; H155 2.25 -4.89 17.02; O156 5.18 -0.68 16.98; C157 5.15 -0.57 18.24; C158 4.69 -1.80 19.04; F159 3.85 -1.41 20.01; F160 4.07 -2.69 18.27; F161 5.74 -2.38 19.62; C162 5.50 0.58 18.95; C163 5.84 1.71 18.26; C164 6.44 2.91 19.00; F165 6.10 2.92 20.29; F166 7.78 2.81 18.92; F167 6.07 4.06 18.45; O168 5.77 1.87 16.99; H169 5.51 0.57 20.03"}, "run_times": ["search for a molecule's low forms with the learned potential OrbMol-v2, 2 runs (2 to 15 atoms): 16 to 82 s each on 8 vCPUs (AMD EPYC).", "search for the step's paths with the learned potential PET-MAD and D3(BJ) (169 atoms): 8,412 s on 16 vCPUs (AMD EPYC).", "r²SCAN+rVV10 relaxation, with the learned potential PET-MAD choosing the steps, 14 runs (154 to 169 atoms): 68 to 509 s each on 16 vCPUs (AMD EPYC, Intel Xeon).", "r²SCAN+rVV10 single point, with a search for lower electronic states, 16 runs (154 to 169 atoms): 59 to 231 s each on 16 vCPUs (AMD EPYC, Intel Xeon).", "r²SCAN+rVV10 relaxation of a molecule in the DFT code, with the learned potential PET-MAD choosing the steps, 3 runs (2 to 15 atoms): 12 to 44 s each on 8 vCPUs (AMD EPYC).", "r²SCAN+rVV10 single point of a molecule in the DFT code, with a search for lower electronic states, 4 runs (2 to 15 atoms): 14 to 38 s each on 8 vCPUs (AMD EPYC).", "r²SCAN+rVV10 search for saddles and their ends in the DFT code, with the learned potential PET-MAD choosing the steps (169 atoms): 2,260 s on 16 vCPUs (Intel Xeon).", "rev-vdW-DF2 single point of a molecule in the DFT code, with a search for lower electronic states, 3 runs (2 to 15 atoms): 11 to 22 s each on 8 vCPUs (AMD EPYC).", "RPBE single point of a molecule in the DFT code, with a search for lower electronic states, 3 runs (2 to 15 atoms): 7 to 12 s each on 8 vCPUs (AMD EPYC).", "HSE06-D3(BJ) single point of a molecule in the DFT code, with a search for lower electronic states, 2 runs (15 atoms): 17 to 19 s each on one H200.", "ωB97M-V single point of a molecule in the DFT code, with a search for lower electronic states, 2 runs (15 atoms): 18 to 22 s each on one H200.", "HSE06-D3(BJ) single point of a molecule in the DFT code, with a search for lower electronic states, 2 runs (2 atoms): 12 to 19 s each on 8 vCPUs (AMD EPYC).", "ωB97M-V single point of a molecule in the DFT code, with a search for lower electronic states, 2 runs (2 atoms): 33 to 66 s each on 8 vCPUs (AMD EPYC).", "rev-vdW-DF2 single point, with a search for lower electronic states, 4 runs (154 to 169 atoms): 53 to 84 s each on 16 vCPUs (AMD EPYC, Intel Xeon).", "RPBE single point, with a search for lower electronic states, 4 runs (154 to 169 atoms): 25 to 48 s each on 16 vCPUs (AMD EPYC).", "HSE06-D3(BJ) single point, with a search for lower electronic states, 3 runs (154 to 167 atoms): 15 to 18 s each on one H200.", "ωB97M-V single point, with a search for lower electronic states, 3 runs (154 to 167 atoms): 22 to 34 s each on one H200.", "rev-vdW-DF2 single points on 4 structures in the DFT code, with a search for lower electronic states (169 atoms): 235 s on 16 vCPUs (AMD EPYC).", "RPBE single points on 4 structures in the DFT code, with a search for lower electronic states (169 atoms): 139 s on 16 vCPUs (AMD EPYC).", "HSE06-D3(BJ) single points on 4 structures in the DFT code, with a search for lower electronic states (169 atoms): 73 s on one H200.", "ωB97M-V single points on 4 structures in the DFT code, with a search for lower electronic states (169 atoms): 182 s on one H200.", "r²SCAN+rVV10 force constants by finite differences in the DFT code, 5 runs (154 to 169 atoms): 257 to 1,104 s each on 16 vCPUs (AMD EPYC).", "r²SCAN+rVV10 force constants by finite differences in the DFT code, 2 runs (2 to 15 atoms): 28 to 638 s each on 8 vCPUs (AMD EPYC).", "search for bound states with the learned potential PET-MAD and D3(BJ) (169 atoms): 465 s on 16 vCPUs (Intel Xeon).", "HSE06-D3(BJ) single point, with a search for lower electronic states (169 atoms): 19 s on one H100.", "ωB97M-V single point, with a search for lower electronic states (169 atoms): 34 s on one H100.", "search for low forms with the learned potential PET-MAD and D3(BJ) (167 atoms): 2,981 s on 16 vCPUs (AMD EPYC).", "r²SCAN+rVV10 relaxation of a molecule in the DFT code, with the learned potential OrbMol-v2 choosing the steps, 2 runs (2 to 15 atoms): 12 to 27 s each on 16 vCPUs (AMD EPYC).", "r²SCAN+rVV10 single point of a molecule in the DFT code, with a search for lower electronic states (15 atoms): 29 s on 16 vCPUs (AMD EPYC).", "rev-vdW-DF2 single point of a molecule in the DFT code, with a search for lower electronic states (15 atoms): 20 s on 16 vCPUs (AMD EPYC).", "RPBE single point of a molecule in the DFT code, with a search for lower electronic states (15 atoms): 13 s on 16 vCPUs (AMD EPYC)."]}